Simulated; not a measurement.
{"formula": "K2NaCaBr5", "space_group": "Cmc2_1", "property": "refractive index and optical absorption", "method": {"name": "r²SCAN+rVV10 by independent particles, moved to HSE06's gap, without excitons, local fields, phonons or spin–orbit coupling", "program": "dft", "known_error": "In our tests on 54 crystals with direct gaps over 1.2 eV, it missed the refractive index measured below the gap by 3% on average, while Abbe numbers were about a quarter too high, and absorption near the edge was often only half the measured."}, "notes": ["The onsets rest on HSE06's gap, which is too narrow in such halides, and leave out excitons, which lower a real edge and so take back part of that error. In our tests on five, that gap lay from 1.5 eV under the measured edge of absorption to 0.3 above it.", "The remaining notes are on the crystal's structure and ground state.", "The gap of a halide in r²SCAN+rVV10 is typically 25 to 35% too narrow, by our tests."], "caution": "Some of these results are doubtful; see the notes after them.", "values": {"refractive_index_at_long_wavelengths": 1.69, "electronic_permittivity": 2.84, "refractive_index_at_589_nm": 1.71, "refractive_index_at_589_nm_by_polarisation": {"along a": 1.71, "along b": 1.72, "along c": 1.71}, "birefringence_at_long_wavelengths": 0.013, "birefringence_at_589_nm": 0.014, "abbe_number": 36, "onset_of_direct_absorption_at_1_per_μm_eV": 5.51, "onset_above_band_gap_eV": 0.07, "onset_of_direct_absorption_at_10_per_μm_eV": 6.31, "direct_absorption_at_589_nm_per_μm": 0, "efficiency_of_an_ideal_solar_cell_0.5_μm_thick_by_direct_absorption_percent": 0.0}, "structure": {"cell": {"a": 4.36, "b": 18.463, "c": 14.3}, "sites": [["K", "4a", 0, 0.0927, 0], ["K", "4a", 0, 0.1331, 0.369], ["Na", "4a", 0, 0.4643, 0.2146], ["Ca", "4a", 0, 0.2197, 0.646], ["Br", "4a", 0, 0.0692, 0.6042], ["Br", "4a", 0, 0.2685, 1.0071], ["Br", "4a", 0, 0.3026, 0.2787], ["Br", "4a", 0, 0.3732, 0.674], ["Br", "4a", 0, 0.4956, 0.8974]], "relaxed_in": "r²SCAN+rVV10", "starting_structure": "a calculated one from the Alexandria database"}, "ground_state": {"method": "r²SCAN+rVV10", "program": "dft", "energy_above_hull_meV_per_atom": 33, "magnetic_order": "none"}, "notes_on_the_results": {"notes": ["Every transition is moved up by 0.61 eV, which makes the least direct gap 5.45 eV, as in HSE06. That is also its band gap, to within 0.02 eV.", "The transition across r²SCAN+rVV10's least direct gap, at Γ, is allowed: its Kane energy 2|p|²/m is 2.77 eV, as a mean over polarisations (3.0 along a, 0.00 along b and 5.3 along c). That is summed over the 3 transitions within about 0.03 eV of the lowest. Another strong transition lies only 0.13 eV higher, and isn't counted.", "Some polarisation reaches 1 per μm at 5.47 eV, and at 5.60 eV all of them do, a spread of 0.14 eV. By axis, it is first reached at 5.52 eV along a, 5.60 eV along b and 5.47 eV along c.", "Up to 12 eV, the mean ε₂, smoothed by 0.1 eV, has peaks of 3.7 at 7.4 eV and 4.1 at 8.7 eV.", "Spin–orbit coupling, which is left out, narrows the least direct gap by 0.15 eV, and may move the onsets by as much."]}, "run_times": {"this_property": ["HSE06 single point with band energies (18 atoms, 10 k-points, bands at 5 k-points): 30 s on 16 vCPUs (Intel Xeon).", "r²SCAN+rVV10 single point with independent-particle optics (18 atoms, 40 k-points, 20-point k-mesh for the optics, 182 bands, k·p interpolation between the k-points): 3.7 min on 4 vCPUs (Intel Xeon).", "r²SCAN+rVV10 single point with independent-particle optics (18 atoms, 40 k-points, 1 k-point for the optics, 64 empty bands): 81 s on 4 vCPUs (Intel Xeon).", "Together these used 28 vCPU-minutes."]}}